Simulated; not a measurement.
{"formula": "BiVO4", "space_group": "I4_1/amd", "property": "the thermal expansion, the Grüneisen parameter, and the volume and bulk modulus when warm", "method": {"name": "quasi-harmonic phonons, starting from the crystal as relaxed in r²SCAN", "program": "The DFT code; the learned potential PET-OMAD; the learned potential PET-MAD; the learned potential PET-OMat", "settings": {"functional": "r2SCAN", "axes": false}, "run_in": "r²SCAN", "in_general": "Phonons at a few wavevectors are calculated with the crystal pulled and pushed, after relaxing it in the chosen functional. Grüneisen's relation gives the expansion, at the volume of 0 K. Further anharmonicity and magnetic disorder are left out. For 50 simple crystals at 300 K, PBEsol and r²SCAN were typically 5–10% off measurement, and one time in ten a quarter off (Adachi, 2009; Corruccini and Gniewek, 1961; others). The DFT code gives the forces and stresses. Our own scripts take the compliance and the phonons by finite differences, and sum over the modes. Learned potentials, on structures that they relaxed, usually guide the choice of wavevectors and swelling.", "caveats": ["Here the full approximation takes each frequency as a straight line in the strain. In our test on seven cubic crystals, a fifth to a third of its rise over the first-order value came from that simplification."]}, "caution": "Some of these results are doubtful; see the notes after them.", "values": {"mean_linear_thermal_expansion_at_300_K_by_r²SCAN_in_10⁻⁶/K": null, "mean_linear_thermal_expansion_from_300_to_1000_K_by_r²SCAN_in_10⁻⁶/K": null, "mean_Grüneisen_parameter_at_300_K_by_r²SCAN": null, "thermal_pressure_coefficient_at_300_K_by_r²SCAN_in_MPa/K": null, "Reuss_bulk_modulus_at_300_K_by_r²SCAN_in_GPa": null, "heat_capacity_at_constant_pressure_at_300_K_by_r²SCAN_in_J/(K·mol_of_atoms)": null, "volume_at_300_K_with_vibrations_by_r²SCAN_in_Å³_per_atom": null, "mean_linear_thermal_expansion_at_300_K_in_the_full_quasi-harmonic_approximation_by_r²SCAN_in_10⁻⁶/K": null, "share_of_the_positive_part_of_the_expansion_at_300_K_that_modes_with_a_negative_Grüneisen_parameter_cancel_by_r²SCAN_in_%": null}, "structure": {"origin_choice": 2, "cell": {"a": 7.303, "c": 6.441}, "sites": [["Bi", "4a", 0, 0.75, 0.125], ["V", "4b", 0, 0.25, 0.375], ["O", "16h", 0, 0.0689, 0.2059]], "relaxed_in": "r²SCAN", "starting_structure": "a measured one from the Crystallography Open Database"}, "notes_on_the_results": {"notes": ["Thermal expansion, quasi-harmonic to first order, in the DFT code with r²SCAN. The expansion isn't settled, since some modes change so steeply with strain that the approximation fails by 300 K, as it does near a soft mode or in a very anharmonic crystal. The mode most at fault lies at 54 cm⁻¹, with 73% of its kinetic energy on Bi, and has a Grüneisen parameter of 27.5. Taken at face value it gives a mean linear coefficient of 14.1 × 10⁻⁶/K. The numbers that follow may be far off, and aren't counted as results. The phonons are frozen waves at 3 special wavevectors, in supercells of up to 24 atoms, with the crystal pulled and pushed by up to 0.8%. The wavevectors were chosen by the learned potentials PET-OMAD and PET-MAD, which give 8.5 and 9.9 × 10⁻⁶/K for the mean coefficient, on structures that the potentials relaxed and DFT didn't.", "At 300 K the mean linear coefficient is 14.1 × 10⁻⁶/K. The mean coefficient is 12.1 at 100 K, 13.5 at 200 K, 14.6 at 400 K, 14.8 at 500 K, 15.1 at 700 K and 15.3 at 1000 K, and averages 14.9 from 300 to 1000 K. By 1300 K its mean length has changed by over 1.7%, beyond which this first-order theory isn't trusted. At face value, and if the crystal stays solid, it gives 15.3 at 1300 K. The modes and the stiffness are kept as at 0 K, so a real crystal's coefficient usually rises further when hot.", "At 300 K the coefficient is the mean Grüneisen parameter, 2.24, times the heat capacity, 2.23 J/(K cm³), over three times the bulk modulus, 117.8 GPa by Reuss's bound, all at the volume that zero-point motion gives at 0 K. The first two multiply to the thermal pressure coefficient, by which the pressure rises at fixed volume: 5.00 MPa/K. The full quasi-harmonic approximation, which lets the crystal soften as it swells, gives 27.7 × 10⁻⁶/K, which differs by over 15%, and so isn't counted as a result. In our test on alkali halides it was, in PBEsol, 30 to 60% above measurement, and in r²SCAN 10 to 25%, while the first-order value was within 10% in both. Here the full approximation takes each frequency as a straight line in the strain. In our test on seven cubic crystals, a fifth to a third of its rise over the first-order value came from that simplification.", "The lowest third of the modes, at 96 cm⁻¹ on average and with 48% of their kinetic energy on Bi, have a Grüneisen parameter of 4.52, and add 12.0 × 10⁻⁶/K to the mean coefficient. For the middle third (254 cm⁻¹, 85% on O) those are 0.57 and 1.4, and for the highest (670 cm⁻¹, 77% on O) 0.62 and 0.8. Each parameter may be off by 0.4 or more. Modes with a negative Grüneisen parameter cancel 10% of what the rest adds.", "Zero-point motion changes the static crystal's volume by +0.51%, and warming to 300 K by a further +1.05%, which makes 14.54 Å³ per atom. That takes the bulk modulus from the static crystal's 121.1 GPa to 111.0. The heat capacity at 300 K is 19.4 J/(K·mol of atoms) at constant volume, and 19.9 at constant pressure.", "The calculated modes' frequencies follow, in cm⁻¹ at the volume of 0 K, with each one's Grüneisen parameter under an even pressure in brackets. At q = (1/2, 1/2, 0), which stands for 25.0% of the zone: 2 × 43 (15), 2 × 57 (3.22), 2 × 98 (3.21), 2 × 131 (−2.58), 2 × 137 (3.71), 2 × 151 (−0.16), 2 × 164 (0.01), 2 × 204 (2.07), 2 × 224 (2.33), 2 × 285 (−0.31), 2 × 313 (−0.15), 2 × 316 (0.09), 2 × 394 (0.34), 2 × 408 (0.50), 2 × 745 (0.80), 2 × 780 (0.90), 2 × 842 (0.77), 2 × 867 (0.82). At q = (1/2, 0, 1/2), which stands for 50.0% of the zone: 49 (9.05), 52 (9.99), 58 (8.31), 69 (3.67), 94 (−3.77), 94 (9.96), 108 (1.75), 119 (−1.90), 130 (1.48), 130 (2.13), 133 (1.32), 144 (0.73), 167 (−1.36), 194 (1.05), 212 (1.62), 219 (2.08), 234 (1.04), 254 (1.12), 272 (−0.49), 295 (−0.32), 302 (−0.17), 317 (−0.09), 330 (0.11), 331 (0.12), 349 (0.21), 352 (0.50), 408 (0.55), 449 (0.52), 748 (0.76), 748 (0.93), 752 (0.77), 766 (0.89), 806 (0.87), 855 (0.73), 862 (0.75), 905 (0.73). At the zone-boundary point q = (0, 0, 1), which stands for 25.0% of the zone: 2 × 32 (4.06), 2 × 55 (27), 2 × 64 (3.78), 2 × 70 (8.97), 2 × 136 (−0.14), 2 × 154 (−1.85), 2 × 161 (2.15), 2 × 175 (0.87), 2 × 224 (1.92), 2 × 280 (−0.40), 2 × 289 (−0.47), 2 × 342 (0.17), 2 × 380 (0.45), 2 × 439 (0.52), 2 × 736 (0.82), 2 × 765 (0.73), 2 × 846 (0.91), 2 × 866 (0.78). Here q is in the reciprocal axes of the conventional cell.", "In DFT the crystal is stable at the wavevectors that were calculated, near the volume that zero-point motion gives it, and hasn't been tested elsewhere. It is stable throughout the zone in the learned potentials PET-OMAD, PET-MAD and PET-OMat, on structures that the potentials relaxed and DFT didn't. Left out are defects, melting and other changes of phase, and any anharmonicity beyond the modes' shift with strain."], "on_the_method": {"caveats": ["The full quasi-harmonic approximation, which lets the crystal soften as it swells and here, as a simplification, takes each frequency as a straight line in the strain, gives 27.7 × 10⁻⁶/K, which differs by over 15%, and so isn't counted as a result. In our test on alkali halides it was, in PBEsol, 30 to 60% above measurement, and in r²SCAN 10 to 25%, while the first-order value was within 10% in both."]}}, "run_times": {"this_calculation": ["The learned potential PET-OMAD, relaxation, and quasi-harmonic phonons in supercells (12-atom unit cell): 44 s on 4 vCPUs (Intel Xeon).", "The learned potential PET-MAD, relaxation, and quasi-harmonic phonons in supercells (12-atom unit cell): 49 s on 4 vCPUs (Intel Xeon).", "The learned potential PET-OMat, relaxation, and quasi-harmonic phonons in supercells (12-atom unit cell): 66 s on 4 vCPUs (Intel Xeon).", "r²SCAN single point, 12 runs (12 atoms, 5×5×5 k-mesh): 6 to 13 s each on 4 vCPUs, summing to 95 s.", "r²SCAN single point, 38 runs (24 atoms): from 12 s to 57 s (both of those: 60 k-points) on 16 vCPUs, summing to 17 min.", "Together these used 4.9 vCPU-hours."]}}